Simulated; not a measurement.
{"series": "Core levels of the products of the adsorption of compounds of Al on bare amorphous InGaZnO₄", "what_changes": "the ligands", "about": "These values are gathered from the members' own records, and the series may have further members that aren't given here. A pair of members is compared in the methods that have both. The methods disagree on it if two put it in opposite orders, each by more than any stated margin, and it's otherwise too close to tell if one is within that margin. Signs are counted likewise. A percentage is null where the mean size is within the margin. Agreement between methods doesn't show that they're right.", "quantities": [{"quantity": "Al 2p3/2 binding energy from the clean face's vacuum level, in eV", "methods_and_checks": ["Plane-wave PAW DFT in VASP 6.6.1, as the difference of total energies with and without a core hole, corrected on a surface for the hole's periodic images. Each functional takes the same structure, which r²SCAN+rVV10 in our DFT code relaxed, mostly from a learned potential's proposal. Each element's binding energies are tied to one measured line, so the functionals' agreement on their size shows little, and it's their changes between members that test them. The runs have a frozen core, and on our test molecules r²SCAN's 2p shifts of Al, Si, P and S were on average 6 to 7% larger than all-electron PySCF's, by up to 0.6 eV, and some metals' were off by as large a share or more. A small shift whose initial- and final-state parts nearly cancel can be off by a larger one. A member with unlike atoms of an element gives the sort that its note names. Unless the quantity names an element, that atom can be of another element from one member to the next, as the one that binds comes first. Outside metals each face has its own zero, its vacuum level, so a change of binding energy between faces includes that of their potentials, and spectra wouldn't show it as it stands. Members can differ in their site and coverage, and their own records have the known errors."], "members": [{"member": "AlMe2Cl", "note": "2p3/2 of Al in CH3AlCl, bonded to C and Cl, and to 2 O of the surface; its sort is unchecked against measurements", "r²SCAN": 79.76, "HSE06": 79.77, "PBEsol": 79.54}, {"member": "AlMe3", "note": "2p3/2 of Al in C2H6Al, bonded to 2 C, and to 2 O of the surface; its sort is unchecked against measurements", "r²SCAN": 79.36, "HSE06": 79.35, "PBEsol": 79.17}, {"member": "AlEt3", "note": "2p3/2 of Al in C4H10Al, bonded to 2 C, and to 2 O of the surface; its sort is unchecked against measurements", "r²SCAN": 78.17, "HSE06": 78.12, "PBEsol": 78.06}], "agreement": {"margin": 0.1, "all methods": {"on_each_member's_sign": {"agree": 3, "disagree": 0}, "on_each_pair's_order": {"agree": 3, "disagree": 0}}, "HSE06 against r²SCAN": {"on_each_member's_sign": {"agree": 3, "disagree": 0}, "on_each_pair's_order": {"agree": 3, "disagree": 0}, "mean_difference": -0.0167, "mean_absolute_difference_as_percent_of_the_mean_size": 0.0, "mean_absolute_difference_in_changes_between_members_as_percent_of_their_mean_size": 3.8}, "PBEsol against r²SCAN": {"on_each_member's_sign": {"agree": 3, "disagree": 0}, "on_each_pair's_order": {"agree": 3, "disagree": 0}, "mean_difference": -0.173, "mean_absolute_difference_as_percent_of_the_mean_size": 0.2, "mean_absolute_difference_in_changes_between_members_as_percent_of_their_mean_size": 6.9}}}, {"quantity": "shift of the named atom's line from the free molecule's, in eV", "methods_and_checks": ["Plane-wave PAW DFT in VASP 6.6.1, as the difference of total energies with and without a core hole, corrected on a surface for the hole's periodic images. Each functional takes the same structure, which r²SCAN+rVV10 in our DFT code relaxed, mostly from a learned potential's proposal. Each element's binding energies are tied to one measured line, so the functionals' agreement on their size shows little, and it's their changes between members that test them. The runs have a frozen core, and on our test molecules r²SCAN's 2p shifts of Al, Si, P and S were on average 6 to 7% larger than all-electron PySCF's, by up to 0.6 eV, and some metals' were off by as large a share or more. A small shift whose initial- and final-state parts nearly cancel can be off by a larger one. A member with unlike atoms of an element gives the sort that its note names. Unless the quantity names an element, that atom can be of another element from one member to the next, as the one that binds comes first. Outside metals each face has its own zero, its vacuum level, so a change of binding energy between faces includes that of their potentials, and spectra wouldn't show it as it stands. Members can differ in their site and coverage, and their own records have the known errors."], "members": [{"member": "AlMe2Cl", "note": "2p3/2 of Al in CH3AlCl, bonded to C and Cl, and to 2 O of the surface; counted from free AlMe2Cl's Al bonded to 2 C and Cl; its sort is unchecked against measurements", "r²SCAN": -0.69, "HSE06": -0.67, "PBEsol": -0.83}, {"member": "AlMe3", "note": "2p3/2 of Al in C2H6Al, bonded to 2 C, and to 2 O of the surface; counted from free AlMe3's Al bonded to 3 C; its sort is unchecked against measurements", "r²SCAN": 0.02, "HSE06": 0.05, "PBEsol": -0.14}, {"member": "AlEt3", "note": "2p3/2 of Al in C4H10Al, bonded to 2 C, and to 2 O of the surface; counted from free AlEt3's Al bonded to 3 C; its sort is unchecked against measurements", "r²SCAN": -0.73, "HSE06": -0.75, "PBEsol": -0.82}], "agreement": {"margin": 0.1, "all methods": {"on_each_member's_sign": {"agree": 2, "disagree": 0, "too_close_to_tell": 1}, "on_each_pair's_order": {"agree": 2, "disagree": 0, "too_close_to_tell": 1}}, "HSE06 against r²SCAN": {"on_each_member's_sign": {"agree": 2, "disagree": 0, "too_close_to_tell": 1}, "on_each_pair's_order": {"agree": 2, "disagree": 0, "too_close_to_tell": 1}, "mean_difference": 0.01, "mean_absolute_difference_as_percent_of_the_mean_size": 4.9, "mean_absolute_difference_in_changes_between_members_as_percent_of_their_mean_size": 6.7}, "PBEsol against r²SCAN": {"on_each_member's_sign": {"agree": 2, "disagree": 0, "too_close_to_tell": 1}, "on_each_pair's_order": {"agree": 2, "disagree": 0, "too_close_to_tell": 1}, "mean_difference": -0.13, "mean_absolute_difference_as_percent_of_the_mean_size": 27.1, "mean_absolute_difference_in_changes_between_members_as_percent_of_their_mean_size": 9.3}}}, {"quantity": "C 1s binding energy from the clean face's vacuum level, in eV", "methods_and_checks": ["Plane-wave PAW DFT in VASP 6.6.1, as the difference of total energies with and without a core hole, corrected on a surface for the hole's periodic images. Each functional takes the same structure, which r²SCAN+rVV10 in our DFT code relaxed, mostly from a learned potential's proposal. Each element's binding energies are tied to one measured line, so the functionals' agreement on their size shows little, and it's their changes between members that test them. The runs have a frozen core, and on our test molecules r²SCAN's 2p shifts of Al, Si, P and S were on average 6 to 7% larger than all-electron PySCF's, by up to 0.6 eV, and some metals' were off by as large a share or more. A small shift whose initial- and final-state parts nearly cancel can be off by a larger one. A member with unlike atoms of an element gives the sort that its note names. Unless the quantity names an element, that atom can be of another element from one member to the next, as the one that binds comes first. Outside metals each face has its own zero, its vacuum level, so a change of binding energy between faces includes that of their potentials, and spectra wouldn't show it as it stands. Members can differ in their site and coverage, and their own records have the known errors."], "members": [{"member": "AlMe2Cl", "note": "1s of C in CH3, bonded to 3 H, and to O of the surface; its sort is unchecked against measurements", "r²SCAN": 292.57, "HSE06": 292.67, "PBEsol": 292.4}, {"member": "AlMe3", "note": "1s of C in C2H6Al, bonded to 3 H and Al, and to Zn of the surface; its sort is unchecked against measurements", "r²SCAN": 290.05, "HSE06": 290.14, "PBEsol": 290.04}, {"member": "AlEt3", "note": "1s of C in C2H5, bonded to 2 H and C, and to Ga of the surface; its sort is unchecked against measurements", "r²SCAN": 289.73, "HSE06": 289.79, "PBEsol": 289.81}], "agreement": {"margin": 0.1, "all methods": {"on_each_member's_sign": {"agree": 3, "disagree": 0}, "on_each_pair's_order": {"agree": 3, "disagree": 0}}, "HSE06 against r²SCAN": {"on_each_member's_sign": {"agree": 3, "disagree": 0}, "on_each_pair's_order": {"agree": 3, "disagree": 0}, "mean_difference": 0.0833, "mean_absolute_difference_as_percent_of_the_mean_size": 0.0, "mean_absolute_difference_in_changes_between_members_as_percent_of_their_mean_size": 1.4}, "PBEsol against r²SCAN": {"on_each_member's_sign": {"agree": 3, "disagree": 0}, "on_each_pair's_order": {"agree": 3, "disagree": 0}, "mean_difference": -0.0333, "mean_absolute_difference_as_percent_of_the_mean_size": 0.0, "mean_absolute_difference_in_changes_between_members_as_percent_of_their_mean_size": 8.8}}}, {"quantity": "shift from the substrate's own line, of a surface atom that the species has changed, in eV", "methods_and_checks": ["Plane-wave PAW DFT in VASP 6.6.1, as the difference of total energies with and without a core hole, corrected on a surface for the hole's periodic images. Each functional takes the same structure, which r²SCAN+rVV10 in our DFT code relaxed, mostly from a learned potential's proposal. Each element's binding energies are tied to one measured line, so the functionals' agreement on their size shows little, and it's their changes between members that test them. The runs have a frozen core, and on our test molecules r²SCAN's 2p shifts of Al, Si, P and S were on average 6 to 7% larger than all-electron PySCF's, by up to 0.6 eV, and some metals' were off by as large a share or more. A small shift whose initial- and final-state parts nearly cancel can be off by a larger one. A member with unlike atoms of an element gives the sort that its note names. Unless the quantity names an element, that atom can be of another element from one member to the next, as the one that binds comes first. Outside metals each face has its own zero, its vacuum level, so a change of binding energy between faces includes that of their potentials, and spectra wouldn't show it as it stands. Members can differ in their site and coverage, and their own records have the known errors."], "members": [{"member": "AlMe2Cl", "note": "1s of surface O bonded to In, and to C and Al of the species; its sort is unchecked against measurements", "r²SCAN": 2.11, "HSE06": 2.14, "PBEsol": 2.07}, {"member": "AlMe3", "note": "2p3/2 of surface Zn bonded to 3 O, and to C of the species; its sort is unchecked against measurements", "r²SCAN": 0.85, "HSE06": 0.87, "PBEsol": 0.82}, {"member": "AlEt3", "note": "1s of surface O bonded to Ga and Zn, and to Al of the species; its sort is unchecked against measurements", "r²SCAN": -0.12, "HSE06": -0.18, "PBEsol": -0.1}], "agreement": {"margin": 0.1, "all methods": {"on_each_member's_sign": {"agree": 2, "disagree": 0, "too_close_to_tell": 1}, "on_each_pair's_order": {"agree": 3, "disagree": 0}}, "HSE06 against r²SCAN": {"on_each_member's_sign": {"agree": 3, "disagree": 0}, "on_each_pair's_order": {"agree": 3, "disagree": 0}, "mean_difference": -0.00333, "mean_absolute_difference_as_percent_of_the_mean_size": 3.6, "mean_absolute_difference_in_changes_between_members_as_percent_of_their_mean_size": 4.0}, "PBEsol against r²SCAN": {"on_each_member's_sign": {"agree": 2, "disagree": 0, "too_close_to_tell": 1}, "on_each_pair's_order": {"agree": 3, "disagree": 0}, "mean_difference": -0.0167, "mean_absolute_difference_as_percent_of_the_mean_size": 2.9, "mean_absolute_difference_in_changes_between_members_as_percent_of_their_mean_size": 2.7}}}]}